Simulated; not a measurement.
{"formula": "Y2TiAl3", "space_group": "R-3m", "property": "magnetic moments under pressure", "method": {"name": "r²SCAN, from cells of slightly less and more volume with the shape and atoms relaxed, at 0 K", "program": "dft", "known_error": "In our tests of r²SCAN on three strongly magnetic metals, the net moment's fall with pressure was within 12% of the measured one in two of them, but three times too small in YFe₂, and in 29 crystals whose d ln m/d ln V was 1 or more, another meta-GGA found no magnetic order in half, and typically differed by a factor of two in the rest."}, "caution": "The crystal's structure or ground state is in some doubt; see the notes after the results.", "structure": {"cell": {"a": 5.674, "c": 13.544}, "sites": [["Y", "6c", 0, 0, 0.372], ["Ti", "3a", 0, 0, 0], ["Al", "9d", 0.5, 0, 0.5]], "relaxed_in": "r²SCAN", "starting_structure": "a calculated one from the Alexandria database"}, "values": {"log_moment_slope_with_log_volume": 2.33, "hydrostatic_bulk_modulus_GPa": 81.7}, "ground_state": {"method": "r²SCAN", "program": "dft", "energy_above_hull_meV_per_atom": 0, "magnetic_order": "antiferromagnetic"}, "notes_on_the_results": {"notes": ["With 2% less and more volume (steps of 0.02 in ln V), and the shape and atoms relaxed, in the same magnetic order, the pressure changes by +1.70 and −1.57 GPa, which is a bulk modulus of 81.7 GPa. Each 1% of volume changes a by 0.35% and c by 0.30%.", "The integral of the spin density's size, which is 0.23 μB per atom, changes by −4.59% when squeezed and by +4.72% when stretched, so d ln m/d ln V is 2.33.", "The remaining notes are on the crystal's structure and ground state.", "Only some starts reach its moments, and DFT often gives such a metal moments that the real one lacks, so this one's may not be real."]}, "run_times": {"this_property": ["r²SCAN relaxation in a fixed cell, 5 runs (12 atoms, 392 k-points, spin-polarised): from 11 s to 15 s (both of those: 2 steps) on 16 vCPUs (AMD EPYC), summing to 63 s."]}}